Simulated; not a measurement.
{"property": "XPS core-level shifts at a defect", "host": "α-quartz SiO₂", "formula": "SiO2", "space_group": "P3_221", "defect": "F on a site of O next to a vacancy of O", "symbol": "F_O–v_O(-1)", "charge": -1, "series": ["Core-level shifts of F in α-quartz SiO₂", "Core-level shifts of the host's atoms around a guest on a site of O next to a vacancy of O in α-quartz SiO₂"], "method": "Every value is calculated by DFT, and not measured, in the plane-wave PAW program VASP 6.6.1. The cell has 144 sites, on a lattice from r²SCAN in our DFT code, with one mean-value k-point, a cutoff of 410 eV and the PAW files F, O and Si_GW. The start is the lowest state of this charge in an earlier search of many sites, shapes and spins, in r²SCAN and HSE06. Its relaxation is in the meta-GGA r²SCAN, as a closed shell. That state's bonds, charges and core levels are used to choose at most three atoms, within 5.5 Å of the defect. On that structure, r²SCAN, the screened hybrid HSE06 and the GGA PBEsol give each one's binding energy as the difference of two total energies (ΔSCF), without and with a whole core hole. Its electron leaves the cell, the valence electrons relax, and the atoms and the other core electrons are held. The hole has no spin, and there is no spin–orbit coupling. Such an energy holds a constant of the PAW file, so only its shift is given, from a reference in the same supercell. Our own code aligns each cell with the perfect one by its far atoms' core levels, and takes out the potential of a charged defect's images, as Kumagai and Oba's point charges (Phys. Rev. B 89, 195205) in the crystal's calculated static permittivity. Bader charges are from critic2, with the smooth valence density summed in the whole density's basins, so they can differ from all-electron ones. The warm-ups start from neutral atoms' density, which in a charged cell draws a harmless warning from VASP's mixer (BRMIX).", "definitions": "A positive shift is to a higher binding energy. It's that between two peaks of one sample, with one Fermi level, in the limit of few defects. A defect that moves the Fermi level also moves all the peaks together, which isn't counted. A charged defect's own potential is counted, with no screening by free carriers or by a nearby defect of the other sign. The initial-state part is from the Kohn–Sham core level in the ground state, and the screening part is the rest, which is negative where the electrons screen the hole better than at the reference. The final state is the one that an SCF with a closed shell reached, and there are no satellites, widths or intensities. Few atoms lie beside a dilute defect, so a shift doesn't show that its peak could be seen. A small v is a vacancy.", "lab_check": "This method missed its lab check, whose mark was a mean miss of 25%. On 36 shifts of a host's atom with one or two known bonds changed, r²SCAN's mean miss was 0.63 eV, or 56% of the measured shifts' mean size (59% in HSE06 and 52% in PBEsol). Of the 34 that were measured at 0.3 eV or more, it gave 33 the right sign and 1 almost no shift, but it gave the smaller shift of Si–H in silicon the wrong sign. All are lines of O, C, Si, Ge or As, so no metal's line was checked, and none was measured at a lone defect in a bulk crystal. They are of the same bond at a surface, at an interface or in a film, where its strain, screening and charge differ. Our shift was too large in 13 of the 14 where our defect was charged (mostly O–H), and too small in 15 of the 22 where it was neutral. On 6 shifts between two forms of a guest, mostly in heavily doped or implanted samples, r²SCAN's mean miss was 2.55 eV (89%), with every sign right. Most of that miss is from two shifts in SiO₂ between forms of opposite charge, which it made about 2.5 times too large.", "known_error": "In our tests in r²SCAN, a cell about twice as large moved 35 shifts at 16 charged defects by a mean 0.02 eV (1.5% of their mean size) and at most 0.08, and 12 shifts at 6 neutral ones by a mean 0.04 eV (6%) and at most 0.15, at a deep defect in silicon. A cutoff of 600 eV with harder PAW files for the light elements moved 20 shifts by a mean 0.01 eV (0.7%). Like atoms' core levels in the perfect cells differ by up to 0.04 eV, and mostly by under 0.01, so a shift of under 0.1 eV means little. Searching 61 defects again, with three times the random moves, found a lower state at 7 of their 183 stable charges (4%).", "notes": ["In our tests on a few gas molecules, the frozen core of this PAW file for Si made Si 2p shifts about 10% larger than all-electron ΔSCF's in PySCF with bonds to F or Cl, and about 20% with bonds to O."], "lines": [{"line": "F 1s", "atom": "F1", "which": "the defect's own F", "neighbours_in_r²SCAN": "1 Si at 1.72 Å", "Bader_charge_in_r²SCAN_e": -0.89, "against": "the line of F_O(+1) in the same crystal", "shift_eV": {"r²SCAN": -7.15, "HSE06": -7.21, "PBEsol": -6.94}, "agreement_between_methods": "The three methods agree on the sign. They span 0.27 eV, or 4% of their mean size.", "parts_in_r²SCAN_eV": {"initial_state": -6.77, "screening": -0.38}, "alignment_and_images_included_in_r²SCAN_eV": -1.46, "reference_sites_in_r²SCAN": [{"neighbours": "2 Si at 1.74 to 1.77 Å", "Bader_charge_e": -0.88}]}, {"line": "Si 2p", "atom": "Si2", "which": "the Si whose bonds the defect changes most, or one of several such, which is on or near a site of its own, 1.2 Å from the nearest part of the defect", "neighbours_in_r²SCAN": "3 O at 1.68 to 1.75 Å, 1 F at 1.72 Å and 1 Si at 2.37 Å", "Bader_charge_in_r²SCAN_e": 2.89, "against": "the line of Si in the perfect crystal", "shift_eV": {"r²SCAN": -2.01, "HSE06": -1.97, "PBEsol": -1.92}, "agreement_between_methods": "The three methods agree on the sign. They span 0.09 eV, or 5% of their mean size.", "parts_in_r²SCAN_eV": {"initial_state": -1.47, "screening": -0.54}, "alignment_and_images_included_in_r²SCAN_eV": -0.74, "reference_sites_in_r²SCAN": [{"neighbours": "4 O at 1.61 to 1.62 Å", "Bader_charge_e": 3.23}]}, {"line": "O 1s", "atom": "O12", "which": "of the O at and around the defect, the one with the largest initial-state shift, which is on or near a site of its own, 2.4 Å from the nearest part of the defect", "neighbours_in_r²SCAN": "2 Si at 1.59 to 1.75 Å", "Bader_charge_in_r²SCAN_e": -1.61, "against": "the line of O in the perfect crystal", "shift_eV": {"r²SCAN": -2.3, "HSE06": -2.3, "PBEsol": -2.21}, "agreement_between_methods": "The three methods agree on the sign. They span 0.09 eV, or 4% of their mean size.", "parts_in_r²SCAN_eV": {"initial_state": -1.88, "screening": -0.42}, "alignment_and_images_included_in_r²SCAN_eV": -0.72, "reference_sites_in_r²SCAN": [{"neighbours": "2 Si at 1.61 to 1.62 Å", "Bader_charge_e": -1.62}]}], "structure_in_r²SCAN": {"shape": "One F lies between the sites, with 1 Si at 1.72 Å. A 2-fold site of O is empty, 1.64 Å from the F. A 2-fold site of O is empty, 4.67 Å from the F. The two empty sites are 3.40 Å apart. Of the host's other atoms, these have drawn together: Si–Si from 3.06 to 2.40 Å and Si–Si from 3.06 to 2.37 Å.", "largest_force_eV_per_Å": 0.03, "triplet_above_the_closed_shell_at_this_structure_and_k_point_eV": 4.94, "nearest_and_most_shifted_atoms": {"columns": "atom, x, y and z (Å from the defect's middle), Bader charge (e), and initial-state shift (eV; F 1s, O 1s and Si 2p) from its own site in the perfect crystal, or for one of the defect's own atoms from its reference", "rows": ["F1 1.402 1.384 -0.522 -0.89 -6.77", "Si2 0.185 0.445 -1.285 +2.89 -1.47", "Si3 -1.514 -1.632 1.859 +2.47 -0.92", "Si4 1.032 -1.352 -0.002 +2.05 -1.58", "Si5 -3.454 -1.485 0.454 +2.40 -0.84", "O6 -0.132 -1.833 1.058 -1.62 -1.02", "O7 2.402 -1.160 0.909 -1.62 -0.98", "O8 -1.012 1.418 -0.630 -1.61 -1.51", "O9 0.680 1.016 -2.788 -1.61 -1.49", "O10 -1.300 -0.480 3.009 -1.62 -0.59", "O11 -3.960 -0.115 -0.282 -1.62 -0.63", "O12 -0.972 -0.662 -2.002 -1.61 -1.88", "O13 -3.407 -2.596 -0.739 -1.62 -0.69", "O14 -1.784 -3.035 2.664 -1.61 -0.65", "O15 3.981 1.617 -0.811 -1.62 -0.81", "O16 -4.620 -1.971 1.492 -1.62 -0.62", "O17 1.305 -2.666 -0.947 -1.62 -1.05", "Si18 -1.131 -1.678 -3.218 +3.22 -1.13"]}, "references": {"F_O(+1)": "One F lies on a 2-fold site of O, with 2 Si at 1.74 to 1.77 Å."}, "primitive_cell_Å": ["4.9192 0.0000 0.0000", "-2.4596 4.2602 0.0000", "0.0000 0.0000 5.4160"], "supercell_matrix": [[-2, 1, 0], [-2, -3, 0], [2, 1, 2]], "nearest_image_Å": 13}, "run_times": ["r²SCAN relaxation in VASP, with core levels and a triplet's single point, 2 runs (143 to 144 atoms): 1,418 to 1,559 s each on 16 vCPUs (AMD EPYC, Intel Xeon).", "r²SCAN relaxation of the perfect cell in VASP, with core levels and Bader charges (144 atoms): 271 s on 16 vCPUs (Intel Xeon).", "r²SCAN single point in VASP, and its Bader charges in critic2, 3 runs (143 to 144 atoms): 191 to 264 s each on 16 vCPUs (AMD EPYC).", "r²SCAN single points without a core hole and with each, in VASP, from a semilocal warm-up, 4 runs (143 to 144 atoms): 193 to 583 s each on 16 vCPUs (AMD EPYC, Intel Xeon).", "HSE06 single point without a core hole, in VASP, from a semilocal warm-up, 3 runs (143 to 144 atoms): 603 to 851 s each on 16 vCPUs (AMD EPYC).", "HSE06 single point with a core hole, in VASP, from a semilocal warm-up, 6 runs (143 to 144 atoms): 603 to 1,044 s each on 16 vCPUs (AMD EPYC, Intel Xeon).", "PBEsol single points without a core hole and with each, in VASP, from a semilocal warm-up, 4 runs (143 to 144 atoms): 118 to 450 s each on 16 vCPUs (AMD EPYC).", "PBEsol single point without a core hole, in VASP, from a semilocal warm-up (144 atoms): 74 s on 16 vCPUs (Intel Xeon)."]}